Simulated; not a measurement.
{"formula": "Cs2KCrBr6", "space_group": "Fm-3m", "property": "relaxed structure and formation energy", "method": {"name": "r²SCAN+U+rVV10 (U = 1 eV on Cr)", "program": "dft", "known_error": "On oxides and halides with a U in our tests, it missed measured formation enthalpies by 0.03 eV per atom and volumes by 2% on average. Its competing phases and elements may have used any of our builds. Put on one zero, their energies agreed within 0.13 meV per atom in nine of ten, but about one magnetic run in fifty ended in another state."}, "notes": ["A learned potential took the relaxation's first steps, and DFT finished it. No distortion of lower symmetry was looked for, except any that an order of spins or orbitals brings, so the crystal may be unstable against one.", "The hull is built from a list of measured and predicted phases of these elements, in the same method. Most of those were relaxed by a learned potential and then loosely by DFT, which in a few left the potential's cell as it was.", "The energies of the metals with a U, and of O₂, F₂ and Cl₂, each have a shift that is fitted to measured formation enthalpies.", "The formation energy is relative to bcc Cs, bcc K, Cr's fitted energy and solid Br₂.", "Our list of phases has no other structure of this formula, so none was compared.", "Its gap is called direct or indirect in the zone of the magnetic cell, which is twice as large as the crystal's primitive cell and folds its bands.", "In our tests on five chlorides and bromides, the gap in r²SCAN with a U was up to 1.5 eV too narrow.", "r²SCAN+U+rVV10 can choose the wrong magnetic order, or give one to a crystal that really has none."], "structure": {"cell": {"a": 11.133}, "sites": [["Cs", "8c", 0.25, 0.25, 0.25], ["K", "4a", 0, 0, 0], ["Cr", "4b", 0.5, 0.5, 0.5], ["Br", "24e", 0.2744, 0, 0]], "relaxed_in": "r²SCAN+U+rVV10 (U = 1 eV on Cr)", "before_relaxation": {"source": "a calculated one from the Alexandria database", "space_group": "Fm-3m", "cell": {"a": 11.415}, "sites": [["Cs", "8c", 0.25, 0.25, 0.25], ["K", "4a", 0, 0, 0], ["Cr", "4b", 0.5, 0.5, 0.5], ["Br", "24e", 0.2781, 0, 0]]}}, "values": {"formation_energy_eV_per_atom": -1.645, "energy_above_hull_meV_per_atom": 20, "band_gap_eV": 2.3, "gap_is_direct": false, "least_direct_gap_eV": 2.32, "density_g_per_cm3": 4.03, "volume_Å3_per_atom": 34.5, "magnetic_order": "antiferromagnetic", "kind_of_order_is_decided_in_this_method": true, "net_moment_μB_per_formula_unit": 0.0, "dimensions_of_bonding": 3, "is_polar": false, "nearest_neighbours_Å": {"Cr–Br": 2.51, "K–Br": 3.05, "Cs–Br": 3.95}, "neighbours": {"Cs": "12 Br at 3.95 Å [CsBr₁₂ cuboctahedron]", "K": "6 Br at 3.05 Å [KBr₆ octahedron]", "Cr": "6 Br at 2.51 Å [CrBr₆ octahedron]", "Br": "1 Cr at 2.51 Å, 1 K at 3.05 Å and 4 Cs at 3.95 Å"}, "lowest_mixture_of_other_formulas": [{"formula": "Cs3Cr2Br9", "space_group": "P6_3/mmc", "share_of_atoms": 0.7, "formation_energy_eV_per_atom": -1.518, "structure_is_from": "the Materials Project"}, {"formula": "KBr", "space_group": "Fm-3m", "share_of_atoms": 0.2, "formation_energy_eV_per_atom": -1.979, "structure_is_from": "the Materials Project"}, {"formula": "CsBr", "space_group": "Pm-3m", "share_of_atoms": 0.1, "formation_energy_eV_per_atom": -2.06, "structure_is_from": "the Materials Project"}], "energy_above_that_mixture_meV_per_atom": 20}, "notes_on_the_results": {"notes": ["The spins lie 7.9 Å or more apart and hardly couple, so they would be paramagnetic at all but the lowest temperatures.", "Occupations of the d shells' natural orbitals, out of 1 for each spin, with U = 1 eV on Cr: Cr, majority 0.99 × 3, 0.41 × 2 and minority 0.25 × 2, 0.08 × 3."]}, "run_times": {"relaxation_and_ground_state": ["The learned potential PET-OMat, first guess at the structure, which DFT may not use (10 atoms): 9 s on 4 vCPUs (AMD EPYC).", "r²SCAN+U+rVV10 single point, 7 runs (spin-polarised): from 10 s (10 atoms, 3×3×3 k-mesh, light settings) to 31 s (20 atoms, 16 k-points, light settings) on 4 vCPUs (Intel Xeon), summing to 2.3 min.", "r²SCAN+U+rVV10 single point (20 atoms, 64 k-points, spin-polarised): 32 s on 16 vCPUs (Intel Xeon).", "r²SCAN+U+rVV10 relaxation (10 atoms, 3×3×3 k-mesh, spin-polarised, 5 steps): 20 s on 4 vCPUs (Intel Xeon).", "r²SCAN+U+rVV10 single point (10 atoms, 3×3×3 k-mesh, light settings): 18 s on 4 vCPUs (Intel Xeon).", "r²SCAN+U+rVV10 single point with band energies, 2 runs (20 atoms, 64 k-points, spin-polarised): 18 s (bands at 8 k-points) and 26 s (bands at 26 k-points) on 16 vCPUs (Intel Xeon).", "Together these used 33 vCPU-minutes."]}}